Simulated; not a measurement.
{"formula": "KLi2BN2", "space_group": "I4/mmm", "property": "effective masses", "method": {"name": "r²SCAN without spin–orbit coupling or phonons, as the bare bands' conductivity masses, averaged over each edge's carriers at 300 K", "program": "The DFT code and BoltzTraP2 26.3.1", "known_error": "In our tests against HSE06 with spin–orbit coupling, r²SCAN's mean masses were 8% off for the electrons of 12 semiconductors and 13% off for the holes of nine, which were mostly too light."}, "notes": ["A carrier's mass is the harmonic mean over directions.", "The distance to the next band is the least at one k-point, among the states within 0.1 eV of the edge.", "Coordinates of k are in the reciprocal axes of the conventional cell.", "The remaining notes are on the crystal's structure and ground state.", "The gap in r²SCAN is typically 20 to 30% too narrow, by our tests."], "structure": {"cell": {"a": 3.917, "c": 9.125}, "sites": [["K", "2a", 0, 0, 0], ["Li", "4d", 0, 0.5, 0.25], ["B", "2b", 0, 0, 0.5], ["N", "4e", 0, 0, 0.3532]], "relaxed_in": "r²SCAN", "starting_structure": "a calculated one, made by putting other elements into a structure from the Materials Project or the Crystallography Open Database and relaxing it with the learned potential PET-OMat"}, "values": {"electron_mass_mₑ": 0.51, "electron_masses_by_direction_mₑ": {"in the ab plane": 0.41, "along c": 1.0}, "electron_density_of_states_mass_mₑ": 0.54, "effective_density_of_conduction_states_at_300_K_per_cm3": 9.9e+18, "conduction_bottom_at": "Γ", "distance_to_the_next_conduction_band_eV": 0.63, "hole_mass_mₑ": 1.3, "hole_masses_by_direction_mₑ": {"in the ab plane": 2.6, "along c": 0.65}, "hole_density_of_states_mass_mₑ": 3.0, "effective_density_of_valence_states_at_300_K_per_cm3": 1.3e+20, "valence_top_at": "zone-boundary point k = (0, 0, 1)", "distance_to_the_next_valence_band_eV": 0.0}, "ground_state": {"method": "r²SCAN", "program": "dft", "energy_above_hull_meV_per_atom": 0, "magnetic_order": "none"}, "notes_on_the_results": {"notes": ["Two bands meet at the valence top, to within 5 meV."]}, "run_times": {"this_property": ["r²SCAN single point with band energies, 6 runs (6 atoms, 128 k-points): from 3 s (bands at 19 k-points) to 6 s (bands at 320 k-points) on 4 vCPUs (AMD EPYC), summing to 28 s.", "BoltzTraP2, band interpolation and Boltzmann transport (6 atoms, 3 bands, 485 irreducible k-points): 34 s on 4 vCPUs (Intel Xeon).", "Together these used 4.1 vCPU-minutes."]}}